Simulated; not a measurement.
{"formula": "CsK4Cu3F12", "space_group": "Im-3", "property": "magnetic ground state among collinear orders", "method": {"name": "r²SCAN", "program": "dft", "known_error": "On oxides and halides that come out as metals without a U in our tests, it told rightly whether a magnet has a net moment or is an antiferromagnet in 25 of 44, and gave moments to 32 of 38 that have no magnetic order. Its competing phases and elements may have used any of our builds. Put on one zero, their energies agreed within 0.13 meV per atom in nine of ten, but about one magnetic run in fifty ended in another state."}, "notes": ["The moments are spins alone, and a site's is that within a sphere whose radius is about 0.4 of its atom's shortest bond.", "The polarisation is averaged over about 0.1 eV.", "Without a U, r²SCAN can turn an insulating oxide or halide with moments into a metal.", "r²SCAN can give a metal moments that are too large, or that the real one lacks, and can choose the wrong order."], "caution": "Some of these results are doubtful; see the notes after them.", "structure": {"cell": {"a": 8.9}, "sites": [["Cs", "2a", 0, 0, 0], ["K", "8c", 0.25, 0.25, 0.25], ["Cu", "6b", 0, 0.5, 0.5], ["F", "24g", 0, 0.1426, 0.3513]], "relaxed_in": "r²SCAN", "starting_structure": "a calculated one from the Alexandria database"}, "values": {"magnetic_order": "ferromagnetic", "kind_of_order_is_decided_in_this_method": false, "net_moment_μB_per_formula_unit": 2.0, "magnetisation_T": 0.066, "site_moments_μB": {"Cu": 0.51, "F": 0.04}, "spin_polarisation_at_fermi_level_percent": 100, "whole_band_gap_of_the_insulating_spin_eV": 2.64, "list_of_orders": [{"order": "spins opposed in 2/3 of the Cu–Cu pairs at 4.45 Å", "energy_meV_per_magnetic_atom": 0.0}, {"order": "parallel spins", "energy_meV_per_magnetic_atom": 0}, {"order": "spins opposed in all of the Cu–Cu pairs at 4.45 Å", "energy_meV_per_magnetic_atom": 1.5}, {"order": "spins opposed in 1/3 of the Cu–Cu pairs at 4.45 Å", "energy_meV_per_magnetic_atom": 1.5}]}, "ground_state": {"method": "r²SCAN", "program": "dft", "energy_above_hull_meV_per_atom": 107}, "notes_on_the_results": {"notes": ["By their coarse meshes of k-points, the list's energies can be several meV off.", "The magnetic order is undecided, since the lowest states are too close to rank with confidence. One of them has a net moment of 0.7 μB per formula unit, and the values are for another.", "This is the lowest state found from five collinear starts. The list's distances and energies, per Cu, are from rougher runs with fewer k-points, on the structure relaxed from parallel spins. With the full k-points, and relaxed only where that promised a gain, the best other state lies within 0.1 meV per Cu of it. The list leaves out the state without moments, which lies at +281.", "The ground state's Fermi level lies less than 0.1 eV above a gap of about 0.9 eV, with 2 electrons between them for every 20 atoms, and less than 0.1 eV below a gap of about 1.6 eV, with 1 hole between them for every 20 atoms. A functional without exact exchange, or a high symmetry, can spread out a carrier that the real crystal traps. It is a half-metal, with its gap in the minority spin."]}}